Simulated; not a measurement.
{"formula": "ZnMnSnS4", "space_group": "Imma", "property": "Bader charges", "method": {"name": "r²SCAN, with Bader's analysis of the density", "program": "our DFT code", "known_error": "In our tests on over 100 crystals, our DFT code's and VASP's mean charges of an element differed by 0.01 e in the median, and by about 0.3 e at most, in perchlorates, where our DFT code's match a calculation with all the electrons."}, "notes": ["A Bader charge is not an oxidation state: in a salt it's usually smaller, and in an alloy it also counts how the atoms share the space.", "Our own script averages the atoms' charges, and gives any maximum of the density on a bond between two like atoms of a non-metal or metalloid to those atoms.", "Electrons between the atoms, as in an electride, count as an atom's unless the density has a maximum there.", "The values leave out spin–orbit coupling.", "The remaining notes are on the crystal's structure and ground state.", "r²SCAN can give a metal moments that are too large, or that the real one lacks, and can choose the wrong order."], "caution": "The crystal's structure or ground state is in some doubt; see the notes after the results.", "values": {"mean_charges_e": {"Zn": 0.99, "Mn": 1.3, "Sn": 1.71, "S": -1.0}, "mean_basin_volumes_Å3": {"Zn": 14.0, "Mn": 11.1, "Sn": 14.6, "S": 25.9}}, "structure": {"cell": {"a": 7.331, "b": 7.509, "c": 10.415}, "sites": [["Zn", "4e", 0, 0.25, 0.6458], ["Mn", "4c", 0.25, 0.25, 0.25], ["Sn", "4a", 0, 0, 0], ["S", "8h", 0, 0.0158, 0.2421], ["S", "8i", 0.2454, 0.25, 0.0031]], "relaxed_in": "r²SCAN", "starting_structure": "a calculated one from the Alexandria database"}, "ground_state": {"method": "r²SCAN", "program": "our DFT code", "energy_above_hull_meV_per_atom": 41, "magnetic_order": "antiferromagnetic"}, "notes_on_the_results": {"notes": ["The remaining notes are on the crystal's structure and ground state.", "The ground state's bands, in r²SCAN, touch or overlap only slightly, and that functional can close a real gap."]}, "run_times": {"this_property": ["Our DFT code, r²SCAN single point with Bader charges (28 atoms, 150 k-points, spin-polarised): 51 s on 16 vCPUs (AMD EPYC)."]}}